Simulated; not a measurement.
{"formula": "C14H18O12S2Zn", "space_group": "P-1", "property": "band gap under pressure", "method": {"name": "r²SCAN+rVV10, from cells of slightly less and more volume with the shape and atoms relaxed, at 0 K", "program": "dft", "known_error": "In our tests of r²SCAN on nine mostly stiff crystals without moments, the gap's dE/d ln V was on average 1.0 eV from the measured one and its dE/dP 7 meV per GPa, though a soft crystal's error per GPa can be many times that."}, "notes": ["Its molecules, chains or layers are only weakly bound to one another, so the modulus, and any slope per GPa, is rough.", "The remaining notes are on the crystal's structure and ground state.", "The gap in r²SCAN+rVV10 is typically 20 to 30% too narrow, by our tests."], "caution": "Some of these results are doubtful; see the notes after them.", "values": {"gap_slope_with_pressure_meV_per_GPa": null, "gap_slope_with_log_volume_eV": null, "least_direct_gap_slope_with_log_volume_eV": 0.72, "hydrostatic_bulk_modulus_GPa": 23.6}, "structure": {"cell": {"a": 5.356, "b": 6.85, "c": 11.995, "alpha": 90.8, "beta": 95.89, "gamma": 101.68}, "sites": [["Zn", "1a", 0, 0, 0], ["H", "2i", 0.0357, 0.6597, 0.9028], ["H", "2i", 0.0954, 0.0227, 0.676], ["H", "2i", 0.0988, 0.6086, 0.4556], ["H", "2i", 0.1062, 0.7087, 0.2578], ["H", "2i", 0.1036, 0.133, 0.478], ["H", "2i", 0.1682, 0.2636, 0.18], ["H", "2i", 0.3015, 0.3962, 0.8868], ["H", "2i", 0.3098, 0.5836, 0.7393], ["H", "2i", 0.4776, 0.6091, 0.9079], ["C", "2i", 0.2705, 0.1048, 0.6466], ["C", "2i", 0.2751, 0.689, 0.4275], ["C", "2i", 0.2779, 0.7441, 0.3166], ["C", "2i", 0.2745, 0.1629, 0.5368], ["C", "2i", 0.4925, 0.3025, 0.3772], ["C", "2i", 0.4984, 0.7386, 0.5017], ["C", "2i", 0.4958, 0.1514, 0.7191], ["O", "2i", 0.1035, 0.2669, 0.1004], ["O", "2i", 0.2495, 0.8496, 0.0862], ["O", "2i", 0.2882, 0.6069, 0.6561], ["O", "2i", 0.2837, 0.1481, 0.9024], ["O", "2i", 0.2936, 0.2506, 0.314], ["O", "2i", 0.3125, 0.5397, 0.8717], ["S", "2i", 0.4889, 0.0512, 0.8567]], "relaxed_in": "r²SCAN+rVV10", "starting_structure": "a measured one from the Crystallography Open Database"}, "ground_state": {"method": "r²SCAN+rVV10", "program": "dft", "energy_above_hull_meV_per_atom": 162, "band_gap_eV": 2.68, "magnetic_order": "none"}, "notes_on_the_results": {"notes": ["With 2% less and more volume (steps of 0.02 in ln V), and the shape and atoms relaxed, the pressure changes by +0.50 and −0.45 GPa, which is a bulk modulus of 23.6 GPa. Each 1% of volume changes a by 0.12%, b by 0.55% and c by 0.25%, and the angles too.", "The r²SCAN+rVV10 gap changes by −58 meV when squeezed and by +42 meV when stretched. Those make no single slope. The squeezed side alone gives a dE/d ln V of 2.91 eV and the stretched side 2.10, and neither counts as a result.", "The least direct gap changes by −14 meV when squeezed and by +15 meV when stretched, so its dE/d ln V is 0.72 eV and its dE/dP is −30.5 meV per GPa.", "A slope of under 1 eV in the volume is within the method's error, so even its sign is unsure.", "The remaining notes are on the crystal's structure and ground state.", "Its volume ends 5% smaller than in the measured structure from which it began. The calculation leaves out thermal and zero-point expansion."]}, "run_times": {"this_property": ["r²SCAN+rVV10 relaxation in a fixed cell, 11 runs (47 atoms, 96 k-points): from 21 s (1 step) to 83 s (9 steps) on 16 vCPUs (AMD EPYC), summing to 11 min.", "r²SCAN+rVV10 single point with band energies, 3 runs (47 atoms, 24 k-points, bands at 40 k-points): 13 to 15 s each on 16 vCPUs (AMD EPYC), summing to 42 s.", "Together these used 3.1 vCPU-hours."]}}